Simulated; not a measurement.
{"formula": "SrAl2GeO6", "space_group": "C2/c", "property": "Seebeck coefficient against doping and temperature", "of": {"carriers": "electrons"}, "method": {"name": "Boltzmann equation at a constant relaxation time, on HSE06's bands with spin–orbit coupling, as our own script fitted them to its levels and r²SCAN's", "program": "The DFT code and BoltzTraP2 26.3.1", "known_error": "In our only tests with gaps over 1 eV in r²SCAN, on three oxides and TiCoSb, whose gaps reach 2.2 eV, it fell short of all 14 measured coefficients, typically by a third."}, "notes": ["BoltzTraP2 interpolated the bands from 156 k-points that symmetry leaves distinct, and misses further points near the edges by about 2 meV.", "Each mass is that of one parabolic band with as many electrons and the same conductivity or Seebeck coefficient.", "The values without an axis are for grains of all orientations side by side. In so low a symmetry the axes are the conductivity's principal ones, which are found anew at each doping and temperature.", "While one sign of carrier conducts, the coefficient depends on how the relaxation time changes with energy, and not on its length. The second set of values has scattering in proportion to the density of states, which in doped crystals missed measurements by more, nearly always falling short, and sometimes had the wrong sign.", "The highest power factor is sought among the dopings of 10¹⁷ to 10²¹ per cm³ that give the coefficient the carriers' own sign, and leave the Fermi level within 0.5 eV of the gap.", "Doping only moves the Fermi level in the static crystal's bands, which is crude at 10²¹ per cm³. Phonon drag and polarons are left out, and whether the crystal can be so doped or so heated isn't calculated.", "The remaining notes are on the crystal's structure and ground state.", "The gap in r²SCAN is typically 20 to 30% too narrow, by our tests."], "caution": "Some of these results are doubtful; see the notes after them.", "values": {"net_doping_per_cm3": [1e+18, 1e+19, 1e+20, 1e+21], "seebeck_coefficient_microvolt_per_K": {"300 K": [-387, -198, -60, null], "600 K": [-477, -282, -112, null], "900 K": [-530, -334, -152, null]}, "seebeck_coefficient_with_scattering_by_density_of_states_microvolt_per_K": {"300 K": [-338, -156, -38, null], "600 K": [-429, -236, -77, null], "900 K": [-481, -285, -111, null]}, "seebeck_coefficient_by_axis_microvolt_per_K": {"best conducting": {"300 K": [-387, -198, -61, null], "600 K": [-477, -282, -112, null], "900 K": [-530, -334, -153, null]}, "second": {"300 K": [-387, -198, -60, null], "600 K": [-477, -282, -112, null], "900 K": [-530, -333, -152, null]}, "third": {"300 K": [-387, -198, -60, null], "600 K": [-477, -282, -112, null], "900 K": [-530, -334, -152, null]}}, "conductivity_over_relaxation_time_1e18_per_ohm_m_s": {"300 K": [0.064, 0.63, 6.1, null], "600 K": [0.062, 0.62, 6.0, null], "900 K": [0.061, 0.6, 5.9, null]}, "conductivity_over_relaxation_time_by_axis_1e18_per_ohm_m_s": {"best conducting": {"300 K": [0.067, 0.67, 6.4, null], "600 K": [0.066, 0.65, 6.3, null], "900 K": [0.064, 0.64, 6.2, null]}, "second": {"300 K": [0.062, 0.62, 5.9, null], "600 K": [0.061, 0.6, 5.8, null], "900 K": [0.059, 0.59, 5.7, null]}, "third": {"300 K": [0.061, 0.61, 5.9, null], "600 K": [0.06, 0.6, 5.8, null], "900 K": [0.058, 0.58, 5.7, null]}}, "fermi_level_above_the_conduction_band_bottom_eV": {"300 K": [-0.05, 0.02, 0.17, null], "600 K": [-0.16, -0.03, 0.16, null], "900 K": [-0.28, -0.1, 0.14, null]}, "conductivity_mass_in_electron_masses": {"300 K": [0.44, 0.45, 0.46, null], "600 K": [0.45, 0.46, 0.47, null], "900 K": [0.47, 0.47, 0.48, null]}, "seebeck_mass_in_electron_masses": {"300 K": [0.44, 0.44, 0.44, null], "600 K": [0.44, 0.44, 0.45, null], "900 K": [0.44, 0.44, 0.45, null]}, "highest_power_factor_over_relaxation_time_1e10_W_per_m_K2_s": {"300 K": 2.8, "600 K": 7.6, "900 K": 14}, "doping_at_that_power_factor_per_cm3": {"300 K": 3e+19, "600 K": 7e+19, "900 K": 1e+20}, "seebeck_coefficient_at_that_power_factor_microvolt_per_K": {"300 K": -130, "600 K": -136, "900 K": -134}, "gap_of_these_bands_eV": 5.61}, "structure": {"cell": {"a": 9.625, "b": 10.931, "c": 5.618, "beta": 110.07}, "sites": [["Sr", "4e", 0, 0.1542, 0.25], ["Al", "8f", 0.2362, 0.08, 0.8419], ["Ge", "4e", 0, 0.6947, 0.25], ["O", "8f", 0.0779, 0.3739, 0.0439], ["O", "8f", 0.1354, 0.2117, 0.698], ["O", "8f", 0.179, 0.0229, 0.0849]], "relaxed_in": "r²SCAN", "starting_structure": "a calculated one from the Alexandria database"}, "ground_state": {"method": "r²SCAN", "program": "dft", "energy_above_hull_meV_per_atom": 60, "magnetic_order": "none"}, "notes_on_the_results": {"notes": ["The bands are r²SCAN's, corrected by a fit to HSE06's own levels at 36 k-points. Near the edges the fit misses a point that is left out of it by about 4 meV, on average.", "The bands have a gap of 5.61 eV, against a gap of 4.49 eV in r²SCAN with spin–orbit coupling.", "Within 0.3 eV of their bottom, the conduction bands have minima at Γ (one valley).", "A null Seebeck coefficient at one doping is where the Fermi level would lie over 0.5 eV beyond the gap, which wasn't calculated."]}, "run_times": {"this_property": ["r²SCAN+SOC single point with band energies, 4 runs (20 atoms, 36 k-points): from 22 s (bands at 6 k-points) to 82 s (bands at 108 k-points) on 16 vCPUs (Intel Xeon), summing to 3.6 min.", "Gaussian-process model of a hybrid's correction to the bands, 3 runs: 1 to 3 s each on 4 vCPUs (AMD EPYC), summing to 5 s.", "HSE06+SOC single point with band energies, 2 runs (20 atoms, 12 k-points, light settings): 59 s (bands at 12 k-points) and 2.6 min (bands at 18 k-points) on 16 vCPUs.", "BoltzTraP2, band interpolation and Boltzmann transport (20 atoms, 14 bands, 156 irreducible k-points): 9 s on 4 vCPUs (AMD EPYC).", "BoltzTraP2, band interpolation and search for valleys (20 atoms, 14 bands, 156 irreducible k-points): 4 s on 4 vCPUs (AMD EPYC).", "Together these used 1.9 vCPU-hours."]}}